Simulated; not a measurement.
{"property": "XPS core-level shifts at a defect", "host": "hexagonal La₂O₃", "formula": "La2O3", "space_group": "P-3m1", "defect": "Ge on a site of La next to N on a site of O", "symbol": "Ge_La–N_O(0)", "charge": 0, "series": ["Core-level shifts of N in hexagonal La₂O₃", "Core-level shifts of Ge in hexagonal La₂O₃", "Core-level shifts of the host's atoms around a guest on a site of La next to N on a site of O in hexagonal La₂O₃"], "method": "Every value is calculated by DFT, and not measured, in the plane-wave PAW program VASP 6.6.1. The cell has 120 sites, on a lattice from r²SCAN in our DFT code, with one mean-value k-point, a cutoff of 410 eV, a finer grid for the density than usual and the PAW files Ge_d_GW, La, N and O. The start is the lowest state of this charge in an earlier search of many sites, shapes and spins, in r²SCAN and HSE06. Its relaxation is in the meta-GGA r²SCAN, as a closed shell. That state's bonds, charges and core levels are used to choose at most three atoms, within 5.5 Å of the defect. On that structure, r²SCAN, the screened hybrid HSE06 and the GGA PBEsol give each one's binding energy as the difference of two total energies (ΔSCF), without and with a whole core hole. Its electron leaves the cell, the valence electrons relax, and the atoms and the other core electrons are held. The hole has no spin, and there is no spin–orbit coupling. Such an energy holds a constant of the PAW file, so only its shift is given, from a reference in the same supercell. Our own code aligns each cell with the perfect one by its far atoms' core levels, and takes out the potential of a charged defect's images, as Kumagai and Oba's point charges (Phys. Rev. B 89, 195205) in the crystal's calculated static permittivity. Bader charges are from critic2, with the smooth valence density summed in the whole density's basins, so they can differ from all-electron ones. The warm-ups start from neutral atoms' density, which in a charged cell draws a harmless warning from VASP's mixer (BRMIX).", "definitions": "A positive shift is to a higher binding energy. It's that between two peaks of one sample, with one Fermi level, in the limit of few defects. A defect that moves the Fermi level also moves all the peaks together, which isn't counted. A charged defect's own potential is counted, with no screening by free carriers or by a nearby defect of the other sign. The initial-state part is from the Kohn–Sham core level in the ground state, and the screening part is the rest, which is negative where the electrons screen the hole better than at the reference. The final state is the one that an SCF with a closed shell reached, and there are no satellites, widths or intensities. Few atoms lie beside a dilute defect, so a shift doesn't show that its peak could be seen. A small v is a vacancy.", "lab_check": "This method missed its lab check, whose mark was a mean miss of 25%. On 36 shifts of a host's atom with one or two known bonds changed, r²SCAN's mean miss was 0.63 eV, or 56% of the measured shifts' mean size (59% in HSE06 and 52% in PBEsol). Of the 34 that were measured at 0.3 eV or more, it gave 33 the right sign and 1 almost no shift, but it gave the smaller shift of Si–H in silicon the wrong sign. All are lines of O, C, Si, Ge or As, so no metal's line was checked, and none was measured at a lone defect in a bulk crystal. They are of the same bond at a surface, at an interface or in a film, where its strain, screening and charge differ. Our shift was too large in 13 of the 14 where our defect was charged (mostly O–H), and too small in 15 of the 22 where it was neutral. On 6 shifts between two forms of a guest, mostly in heavily doped or implanted samples, r²SCAN's mean miss was 2.55 eV (89%), with every sign right. Most of that miss is from two shifts in SiO₂ between forms of opposite charge, which it made about 2.5 times too large.", "known_error": "In our tests in r²SCAN, a cell about twice as large moved 35 shifts at 16 charged defects by a mean 0.02 eV (1.5% of their mean size) and at most 0.08, and 12 shifts at 6 neutral ones by a mean 0.04 eV (6%) and at most 0.15, at a deep defect in silicon. A cutoff of 600 eV with harder PAW files for the light elements moved 20 shifts by a mean 0.01 eV (0.7%). Like atoms' core levels in the perfect cells differ by up to 0.04 eV, and mostly by under 0.01, so a shift of under 0.1 eV means little. Searching 61 defects again, with three times the random moves, found a lower state at 7 of their 183 stable charges (4%).", "lines": [{"line": "N 1s", "atom": "N1", "which": "the defect's own N", "neighbours_in_r²SCAN": "1 Ge at 1.80 Å and 3 La at 2.49 to 2.67 Å", "Bader_charge_in_r²SCAN_e": -1.66, "against": "the line of N_O(-1) in the same crystal", "shift_eV": {"r²SCAN": 1.2, "HSE06": 1.25, "PBEsol": 1.11}, "agreement_between_methods": "The three methods agree on the sign. They span 0.14 eV, or 12% of their mean size.", "parts_in_r²SCAN_eV": {"initial_state": 0.99, "screening": 0.21}, "alignment_and_images_included_in_r²SCAN_eV": -0.04, "reference_sites_in_r²SCAN": [{"neighbours": "4 La at 2.33 to 2.39 Å and 3 O at 2.96 to 2.97 Å", "Bader_charge_e": -1.71}]}, {"line": "Ge 2p", "atom": "Ge2", "which": "the defect's own Ge", "neighbours_in_r²SCAN": "1 N at 1.80 Å and 3 O at 1.81 to 1.87 Å", "Bader_charge_in_r²SCAN_e": 2.19, "against": "the line of Ge_La(+1) in the same crystal", "shift_eV": {"r²SCAN": -0.78, "HSE06": -0.79, "PBEsol": -0.7}, "agreement_between_methods": "The three methods agree on the sign. They span 0.09 eV, or 12% of their mean size.", "parts_in_r²SCAN_eV": {"initial_state": -0.54, "screening": -0.24}, "alignment_and_images_included_in_r²SCAN_eV": -0.1, "reference_sites_in_r²SCAN": [{"neighbours": "4 O at 1.77 to 1.82 Å", "Bader_charge_e": 2.36}]}, {"line": "O 1s", "atom": "O3", "which": "the O whose bonds the defect changes most, or one of several such, which is on or near a site of its own, 1.8 Å from the nearest part of the defect", "neighbours_in_r²SCAN": "1 Ge at 1.81 Å and 3 La at 2.57 to 2.71 Å", "Bader_charge_in_r²SCAN_e": -1.35, "against": "the line of O on the same kind of site in the perfect crystal", "shift_eV": {"r²SCAN": 0.83, "HSE06": 0.86, "PBEsol": 0.74}, "shift_from_the_mean_line_of_all_its_sites_eV": {"r²SCAN": 0.96, "HSE06": 0.99, "PBEsol": 0.87}, "agreement_between_methods": "The three methods agree on the sign. They span 0.12 eV, or 15% of their mean size.", "parts_in_r²SCAN_eV": {"initial_state": 0.71, "screening": 0.12}, "alignment_and_images_included_in_r²SCAN_eV": -0.14, "reference_sites_in_r²SCAN": [{"share": 0.33, "neighbours": "6 La at 2.73 Å", "Bader_charge_e": -1.44, "shift_from_the_mean_eV": -0.27}, {"is_this_atom's": true, "share": 0.67, "neighbours": "4 La at 2.37 to 2.45 Å", "Bader_charge_e": -1.37, "shift_from_the_mean_eV": 0.13}]}], "structure_in_r²SCAN": {"shape": "One N lies 0.43 Å from a 4-fold site of O, with 1 Ge at 1.80 Å, 3 La at 2.49 to 2.67 Å and 5 O at 2.82 to 3.15 Å. One Ge lies 0.82 Å from a 7-fold site of La, with 1 N at 1.80 Å and 3 O at 1.81 to 1.87 Å. Those two atoms are 1.80 Å apart. The site of O that holds N is of kind 2 of 2, which has 4 La at 2.37 to 2.45 Å in the perfect crystal.", "largest_force_eV_per_Å": 0.03, "triplet_above_the_closed_shell_at_this_structure_and_k_point_eV": 3.53, "nearest_and_most_shifted_atoms": {"columns": "atom, x, y and z (Å from the defect's middle), Bader charge (e), and initial-state shift (eV; Ge 2p, La 3d, N 1s and O 1s) from its own site in the perfect crystal, or for one of the defect's own atoms from its reference", "rows": ["N1 0.000 -0.890 0.117 -1.66 +0.99", "Ge2 0.000 0.891 -0.117 +2.19 -0.54", "O3 1.510 1.875 0.094 -1.35 +0.71", "O4 -1.510 1.874 0.095 -1.35 +0.71", "O5 0.000 1.001 -1.979 -1.38 +0.61", "La6 1.947 -2.337 0.690 +2.08 +0.03", "La7 -1.947 -2.337 0.690 +2.08 +0.03", "La8 0.000 -1.343 -2.514 +2.07 +0.05", "O9 -1.929 -2.422 -1.757 -1.37 +0.05", "O10 1.929 -2.422 -1.758 -1.37 +0.05", "O11 2.320 -0.281 2.322 -1.41 -0.35", "O12 -2.321 -0.283 2.322 -1.41 -0.35", "O13 0.000 -3.473 2.144 -1.44 +0.01", "La14 -2.013 2.134 -2.559 +2.09 +0.04", "La15 2.013 2.134 -2.559 +2.09 +0.05", "La16 0.000 -1.270 3.605 +2.11 +0.16", "O17 0.000 3.620 2.273 -1.40 -0.35", "La18 -3.967 -1.304 3.726 +2.09 -0.37", "La19 3.967 -1.304 3.727 +2.09 -0.36"]}, "references": {"Ge_La(+1)": "One Ge lies 0.79 Å from a 7-fold site of La, with 4 O at 1.77 to 1.82 Å.", "N_O(-1)": "One N lies on a 4-fold site of O, with 4 La at 2.33 to 2.39 Å and 3 O at 2.96 to 2.97 Å. The site of O that holds N is of kind 2 of 2, which has 4 La at 2.37 to 2.45 Å in the perfect crystal."}, "primitive_cell_Å": ["3.9352 0.0000 0.0000", "-1.9676 3.4080 0.0000", "0.0000 0.0000 6.1270"], "supercell_matrix": [[2, 4, 0], [2, -2, 0], [-1, -2, -2]], "nearest_image_Å": 13.6}, "run_times": ["r²SCAN relaxation in VASP, with core levels and a triplet's single point, 3 runs (120 atoms): 1,660 to 4,920 s each on 16 vCPUs (AMD EPYC).", "r²SCAN relaxation of the perfect cell in VASP, with core levels (120 atoms): 924 s on 16 vCPUs (AMD EPYC).", "r²SCAN single point in VASP, for Bader charges, with no result: 3,294 s on 16 vCPUs (AMD EPYC).", "r²SCAN single point in VASP, and its Bader charges in critic2 (120 atoms): 334 s on 32 vCPUs (AMD EPYC).", "r²SCAN single point in VASP, and its Bader charges in critic2, 3 runs (120 atoms): 773 to 813 s each on 16 vCPUs (AMD EPYC, Intel Xeon).", "r²SCAN single points without a core hole and with each, in VASP, from a semilocal warm-up, 4 runs (120 atoms): 927 to 2,287 s each on 16 vCPUs (AMD EPYC).", "HSE06 single point without a core hole, in VASP, from a semilocal warm-up, 4 runs (120 atoms): 1,486 to 1,922 s each on 16 vCPUs (AMD EPYC).", "HSE06 single point with a core hole, in VASP, from a semilocal warm-up, 7 runs (120 atoms): 1,311 to 2,184 s each on 16 vCPUs (AMD EPYC, Intel Xeon).", "PBEsol single points without a core hole and with each, in VASP, from a semilocal warm-up, 4 runs (120 atoms): 292 to 1,022 s each on 16 vCPUs (AMD EPYC).", "PBEsol single point without a core hole, in VASP, from a semilocal warm-up (120 atoms): 240 s on 16 vCPUs (AMD EPYC)."]}